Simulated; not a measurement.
{"formula": "K2PuF7", "space_group": "C2/c", "property": "Bader charges", "method": {"name": "r²SCAN+U (U = 1 eV on Pu), with Bader's analysis of the density", "program": "our DFT code", "known_error": "In our tests on over 100 crystals, our DFT code's and VASP's mean charges of an element differed by 0.01 e in the median, and by about 0.3 e at most, in perchlorates, where our DFT code's match a calculation with all the electrons."}, "notes": ["A Bader charge is not an oxidation state: in a salt it's usually smaller, and in an alloy it also counts how the atoms share the space.", "Our own script averages the atoms' charges, and gives any maximum of the density on a bond between two like atoms of a non-metal or metalloid to those atoms.", "The values leave out spin–orbit coupling.", "The remaining notes are on the crystal's structure and ground state.", "With spin–orbit coupling a gap in r²SCAN+U is usually too narrow, so it needn't be nearer the real one than the gap without.", "r²SCAN+U can choose the wrong magnetic order, or give one to a crystal that really has none."], "caution": "The crystal's structure or ground state is in some doubt; see the notes after the results.", "values": {"mean_charges_e": {"K": 0.91, "Pu": 3.02, "F": -0.69}, "mean_basin_volumes_Å3": {"K": 19.0, "Pu": 13.0, "F": 14.0}}, "structure": {"cell": {"a": 13.671, "b": 6.65, "c": 8.045, "beta": 125.49}, "sites": [["K", "8f", 0.1767, 0.0132, 0.246], ["Pu", "4e", 0, 0.5328, 0.25], ["F", "4e", 0, 0.8556, 0.25], ["F", "8f", 0.0778, 0.3684, 0.0691], ["F", "8f", 0.1131, 0.2816, 0.4328], ["F", "8f", 0.1779, 0.383, 0.8589]], "relaxed_in": "r²SCAN+U (U = 1 eV on Pu)", "starting_structure": "a calculated one from the Alexandria database"}, "ground_state": {"method": "r²SCAN+U", "program": "our DFT code", "energy_above_hull_meV_per_atom": 4, "magnetic_order": "ferromagnetic", "kind_of_order_is_decided_in_this_method": false}, "notes_on_the_results": {"notes": ["The remaining notes are on the crystal's structure and ground state.", "The ground state's moments on plutonium are the spins alone, without the orbital moments that spin–orbit coupling brings. The real moments on plutonium, and their order, may be quite different, or they may vanish.", "The magnetic order is undecided, since the lowest states are too close to rank with confidence.", "The gap depends on the order: in r²SCAN+U and on the same k-points, another state, with opposed spins and no net moment, has a gap that is 0.07 eV wider."]}, "run_times": {"this_property": ["Our DFT code, r²SCAN+U single point with Bader charges (20 atoms, 144 k-points, spin-polarised): 41 s on 16 vCPUs (Intel Xeon)."]}}